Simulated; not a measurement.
{"formula": "NiGaTeO6", "space_group": "P-31c", "property": "magnetic ground state among collinear orders", "method": {"name": "r²SCAN+U (U = 2.4 eV on Ni)", "program": "dft", "known_error": "On oxides and halides with a U in our tests, it told rightly whether a magnet has a net moment or is an antiferromagnet in 158 of 184, missed measured ordered moments by 0.3 μB on average, and gave an order to 10 of 11 that really have none. Its competing phases and elements may have used one too. Put on one zero, their energies agreed within 0.13 meV per atom in nine of ten, but about one magnetic run in fifty ended in another state."}, "notes": ["The moments are spins alone, and a site's is that within a sphere whose radius is about 0.4 of its atom's shortest bond.", "The values with spin–orbit coupling rest on a further run, with no atom moved and the spins started along c. All the others leave it out.", "In our tests on oxides, the gap in r²SCAN with a U missed measured ones by 0.5 eV on average, and was about as often too wide as too narrow."], "caution": "Some of these results are doubtful; see the notes after them.", "values": {"magnetic_order": "antiferromagnetic", "kind_of_order_is_decided_in_this_method": true, "net_moment_μB_per_formula_unit": 0.0, "site_moments_μB": {"Ni": [1.77, -1.77], "O": [0.36, -0.36, 0.09, -0.09, 0.06, -0.06]}, "with_spin_orbit": {"sizes_of_spin_moments_μB": {"Ni": 1.77, "O": {"from": 0.06, "to": 0.36}}}, "without_it_on_the_same_k_points": {"sizes_of_spin_moments_μB": {"Ni": 1.77, "O": {"from": 0.06, "to": 0.36}}}, "list_of_orders": [{"order": "parallel spins", "energy_meV_per_magnetic_atom": 0}, {"order": "spins opposed in none of the Ni–Ni pairs at 4.31 Å and 1/3 at 5.06 Å", "energy_meV_per_magnetic_atom": 28}, {"order": "spins opposed in half of the Ni–Ni pairs at 4.31 Å and 2/3 at 5.06 Å", "energy_meV_per_magnetic_atom": 37}, {"order": "the ground state's order (spins opposed in none of the Ni–Ni pairs at 4.31 Å and 2/3 at 5.06 Å)", "energy_meV_per_magnetic_atom": 53}, {"order": "spins opposed in all of the Ni–Ni pairs at 4.31 Å and 2/3 at 5.06 Å", "energy_meV_per_magnetic_atom": 84}]}, "structure": {"cell": {"a": 5.076, "c": 8.599}, "sites": [["Ni", "2b", 0, 0, 0], ["Ga", "2c", "1/3", "2/3", 0.25], ["Te", "2d", "2/3", "1/3", 0.25], ["O", "12i", 0.0069, 0.3515, 0.6294]], "relaxed_in": "r²SCAN+U (U = 2.4 eV on Ni)", "starting_structure": "a calculated one from the Alexandria database"}, "ground_state": {"method": "r²SCAN+U", "program": "dft", "energy_above_hull_meV_per_atom": 145}, "notes_on_the_results": {"notes": ["By their coarse meshes of k-points, the list's energies can be several meV off.", "Spins are parallel out to 4.30 Å, and opposed in 2/3 of the Ni–Ni pairs at 5.08 Å and in 2/3 at 6.65 Å. The spins form alternating (100) layers, 4.4 Å apart.", "This is the lowest state found from 13 collinear starts. The list's distances and energies, per Ni, are from rougher runs with fewer k-points, on the structure relaxed from parallel spins. With the two compared states relaxed and with the full k-points, this state lies 5.0 meV per Ni below parallel spins. The list leaves out further states, from +61 up.", "The starting structure's symmetry leaves electrons in a partly filled degenerate level, which this order's lower symmetry splits. Parallel spins weren't found with the same distortion, so the small difference between the two may hold more than a coupling of the spins.", "In its magnetic order, a distortion strains the crystal by up to 2.8% and shifts atoms by up to 0.08 Å, which is averaged out in the structure that is given. Before that averaging, Ni has 6 O (2 at 2.04, 2 at 2.05 and 2 at 2.18 Å).", "The electrons with a U may settle in several states, and this is the lowest that a search found in this cell.", "The ground state's band edges weren't searched for again with spin–orbit coupling, so its gap with that may be too wide."]}}